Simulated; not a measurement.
{"formula": "BaCuNpS4", "space_group": "P2_1/m", "property": "relaxed structure and formation energy", "method": {"name": "r²SCAN", "program": "dft", "known_error": "On compounds of Pa to Cm in our tests, with or without rVV10, it missed over 50 measured formation enthalpies by 0.07 to 0.08 eV per atom and 147 volumes by 2.2% on average."}, "notes": ["A learned potential took the relaxation's first steps, and DFT finished it. No distortion of lower symmetry was looked for, except any that an order of spins or orbitals brings, so the crystal may be unstable against one.", "The values with spin–orbit coupling rest on a further run, with no atom moved and the spins started along c. All the others leave it out. With Pa to Cm we haven't tested the coupling's effect on the formation energy against measurement, and it can differ much between functionals and between programs.", "The hull is built from a list of measured and predicted phases of these elements, in the same method. Most of those were relaxed by a learned potential and then loosely by DFT, which in a few left the potential's cell as it was.", "In our tests the cohesive energies of 22 transition metals missed by 0.4 eV per atom on average, and a compound carries its elements' errors in proportion.", "In our tests the cohesive energies of Th to Cm missed by up to 1 eV per atom.", "The states at the Fermi level are averaged over about 0.1 eV.", "A label such as S1 counts that element's sites, in the structure's order.", "The formation energy is relative to bcc Ba, fcc Cu, α-Np and orthorhombic S₈.", "Our list of phases has no other structure of this formula, so none was compared.", "A partly filled 5f shell has several states in r²SCAN, and a calculation can end in one that is up to 0.1 eV per atom above the lowest, with another gap and another ranking of the magnetic orders.", "The moments on neptunium are the spins alone, without the orbital moment, which opposes the spin and is usually as large or larger. The real moments on neptunium, and their order, may be quite different, or they may vanish.", "Neptunium has no stable isotope, so this crystal is radioactive.", "r²SCAN can give a metal moments that are too large, or that the real one lacks, and can choose the wrong order."], "caution": "Some of these results are doubtful; see the notes after them.", "structure": {"cell": {"a": 6.725, "b": 5.694, "c": 8.681, "beta": 107.63}, "sites": [["Ba", "2e", 0.2394, 0.25, 0.4381], ["Cu", "2e", 0.7412, 0.25, 0.8182], ["Np", "2e", 0.2375, 0.25, 0.9397], ["S", "2e", 0.9247, 0.25, 0.0842], ["S", "2e", 0.9401, 0.25, 0.649], ["S", "4f", 0.4836, 0.5155, 0.7823]], "relaxed_in": "r²SCAN", "before_relaxation": {"source": "a calculated one from the Alexandria database", "space_group": "P2_1/m", "cell": {"a": 6.732, "b": 5.678, "c": 8.688, "beta": 107.24}, "sites": [["Ba", "2e", 0.2402, 0.25, 0.4387], ["Cu", "2e", 0.7409, 0.25, 0.8204], ["Np", "2e", 0.2381, 0.25, 0.9418], ["S", "2e", 0.9268, 0.25, 0.0839], ["S", "2e", 0.943, 0.25, 0.6522], ["S", "4f", 0.4809, 0.5166, 0.7855]]}}, "values": {"formation_energy_eV_per_atom": -1.589, "energy_above_hull_meV_per_atom": 64, "cohesive_energy_eV_per_atom": 4.75, "band_gap_eV": 0.0, "states_at_fermi_level_per_eV_per_atom": 0.28, "unenhanced_sommerfeld_coefficient_mJ_per_K2_per_mol_of_atoms": 0.66, "density_g_per_cm3": 5.94, "volume_Å3_per_atom": 22.63, "magnetic_order": "ferromagnetic", "kind_of_order_is_decided_in_this_method": false, "net_moment_μB_per_formula_unit": 3.17, "formation_energy_with_spin_orbit_eV_per_atom": -1.579, "band_gap_with_spin_orbit_eV": 0.0, "states_at_fermi_level_with_spin_orbit_per_eV_per_atom": 0.28, "dimensions_of_bonding": 3, "is_polar": false, "nearest_neighbours_Å": {"Cu–S": 2.25, "Np–S": 2.7, "Ba–S": 3.1}, "neighbours": {"Ba": "8 S at 3.10 to 3.33 Å", "Cu": "4 S (2 at 2.25, 1 at 2.26 and 1 at 2.27 Å) and 1 Np at 3.18 Å [CuS₄, with angles of 84, 107, 114 and 119°]", "Np": "8 S at 2.70 to 3.03 Å and 1 Cu at 3.18 Å", "S1": "1 Cu at 2.26 Å, 3 Np (1 at 2.76 and 2 at 3.03 Å) and 1 Ba at 3.16 Å", "S2": "1 Cu at 2.27 Å, 1 Np at 2.70 Å and 3 Ba at 3.10 Å", "S3": "1 Cu at 2.25 Å, 1 S at 2.67 Å, 2 Np at 2.87 and 2.90 Å and 2 Ba at 3.31 and 3.33 Å"}, "shortest_distances_of_other_pairs_Å": {"Ba–Cu": 3.64}, "lowest_mixture_of_other_formulas": [{"formula": "Ba2Cu2NpS5", "space_group": "C2/m", "share_of_atoms": 0.714, "formation_energy_eV_per_atom": -1.733, "structure_is_by_analogy": true}, {"formula": "NpS3", "space_group": "P2_1/m", "share_of_atoms": 0.286, "formation_energy_eV_per_atom": -1.451, "structure_is_by_analogy": true}], "energy_above_that_mixture_meV_per_atom": 64}, "notes_on_the_results": {"notes": ["Through its 8 S, Ba shares faces with 2 Np, edges with 4 Ba, 3 Cu and 2 Np, and corners with 2 Ba, 2 Cu and 4 Np. Through its 4 S, Cu shares edges with 3 Ba and 4 Np, and corners with 2 Ba. Through its 8 S, Np shares faces with 2 Ba, edges with 2 Ba, 4 Cu and 4 Np, and corners with 4 Ba and 2 Np.", "The magnetic order is undecided, since the lowest states are too close to rank with confidence.", "Its electrons could fill whole bands, but these overlap the next by at least 1.25 eV. r²SCAN puts the filled 5f levels of neptunium too high and the empty ones too low, which can close a gap, and then makes its magnetic order unreliable."]}, "run_times": {"relaxation_and_ground_state": ["The learned potential PET-OMat, first guess at the structure, which DFT may not use (14 atoms): 7 s on 4 vCPUs (Intel Xeon).", "r²SCAN single point (14 atoms, 36 k-points, spin-polarised): 1.7 min on 4 vCPUs (Intel Xeon).", "r²SCAN single point, 18 runs (spin-polarised): from 54 s (14 atoms, 160 k-points, light settings) to 13 min (28 atoms, 144 k-points) on 16 vCPUs, summing to 47 min.", "r²SCAN relaxation (14 atoms, 144 k-points, spin-polarised, 10 steps): 10 min on 16 vCPUs (Intel Xeon).", "r²SCAN single point with band energies (14 atoms, 288 k-points, bands at 213 k-points, spin-polarised): 3.8 min on 16 vCPUs (Intel Xeon).", "r²SCAN single point with density of states (14 atoms, 80 k-points, 640-point k-mesh for the density of states, spin-polarised): 99 s on 16 vCPUs (Intel Xeon).", "r²SCAN+SOC single point with density of states (14 atoms, 80 k-points, 640-point k-mesh for the density of states): 13 min on 16 vCPUs (Intel Xeon).", "Together these used 20 vCPU-hours."]}}